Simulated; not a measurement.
{"formula": "CaVO3", "space_group": "Pnma", "property": "phonon spectrum", "method": {"name": "harmonic phonons by finite displacements in r²SCAN+U", "program": "The DFT code for the forces and phonopy 4.13 for the interpolation, with our own scripts for the force constants and sums", "known_error": "In our tests of r²SCAN on magnetic insulators, mostly with a U, the highest optical frequency at Γ, without any longitudinal shift, was typically 1% from the measured one and at worst 35% (17 crystals), and the entropy, which lacks the spins' part, up to 22% too low (4)."}, "notes": ["The force constants are from frozen waves at 8 distinct wavevectors, on a superlattice that is at least 10 Å across.", "The LO–TO splitting is from Born charges and ε∞ found by perturbation theory with PBEsol+U, on the crystal as relaxed in PBEsol+U, with a U of 2.4 eV on V, so the longitudinal modes and the highest frequency are less sure than the rest.", "The sums over the modes are given whether or not the crystal survives to each temperature, and leave out anharmonicity, thermal expansion and the spins' part.", "An instability between the calculated wavevectors could be missed, as could a weak one to a uniform strain.", "The Debye temperature is that of a Debye spectrum with the same mean frequency, and can lie far from the usual one, which rests on the sound waves.", "The dispersion's lines are in the reciprocal axes of the conventional cell, and run from Γ up to the wave that doubles the primitive cell. A point with * is interpolated, which is least sure for the lowest branches, and can make a real mode imaginary. At ζ = 0 the longitudinal modes have their shift for that direction.", "Wavevectors q are in the reciprocal axes of the conventional cell.", "The remaining notes are on the crystal's structure and ground state.", "r²SCAN+U can choose the wrong magnetic order, or give one to a crystal that really has none.", "A U can give moments to a compound with one d electron that really has none, as it does the metal SrVO₃, and VO₂, whose ions really pair."], "structure": {"cell": {"a": 5.302, "b": 7.669, "c": 5.296}, "sites": [["Ca", "4c", 0.036, 0.25, 0.4961], ["V", "4a", 0, 0, 0], ["O", "4c", 0.4851, 0.25, 0.5677], ["O", "8d", 0.2183, 0.5343, 0.7011]], "relaxed_in": "r²SCAN+U (U = 1 eV on V)", "starting_structure": "a calculated one from the Materials Project"}, "values": {"has_imaginary_modes": false, "highest_frequency_cm-1": 775, "optical_frequencies_at_gamma_cm-1": [139, 143, 145, 147, 154, 159, 164, 169, 181, 182, 184, 192, 206, 208, 215, 221, 223, 225, 230, 241, 244, 254, 269, 273, 282, 305, 306, 320, 321, 331, 339, 350, 351, 366, 378, 400, 409, 414, 437, 455, 465, 467, 482, 491, 492, 524, 526, 542, 542, 547, 552, 558, 567, 572, 718, 753, 775], "frequencies_at_zone_boundary_cm-1": {"q = (1/2, 0, 1/2)": [90, 90, 116, 116, 120, 120, 164, 164, 169, 169, 171, 171, 181, 181, 182, 182, 183, 183, 270, 270, 272, 272, 282, 282, 287, 287, 287, 287, 323, 323, 328, 328, 330, 330, 359, 359, 363, 363, 388, 388, 432, 432, 465, 465, 477, 477, 503, 503, 518, 518, 526, 526, 540, 540, 587, 587, 710, 710, 742, 742], "q = (0, 1/2, 0)": [95, 95, 103, 103, 137, 137, 163, 163, 164, 164, 185, 185, 190, 190, 205, 205, 205, 205, 215, 215, 234, 234, 245, 245, 270, 270, 289, 289, 316, 316, 329, 329, 337, 337, 344, 344, 389, 389, 398, 398, 456, 456, 462, 462, 477, 477, 512, 512, 532, 532, 540, 540, 554, 554, 556, 556, 725, 725, 765, 765], "q = (0, 1/2, 1/2)": [97, 97, 121, 121, 138, 138, 157, 157, 171, 171, 173, 173, 202, 202, 223, 223, 237, 237, 238, 238, 261, 261, 273, 273, 290, 290, 298, 298, 324, 324, 337, 337, 347, 347, 362, 362, 371, 371, 398, 398, 418, 418, 424, 424, 494, 494, 498, 498, 522, 522, 541, 541, 556, 556, 568, 568, 743, 743, 744, 744], "q = (1/2, 1/2, 1/2)": [111, 111, 111, 111, 138, 138, 138, 138, 168, 168, 168, 168, 183, 183, 183, 183, 239, 239, 239, 239, 264, 264, 264, 264, 310, 310, 310, 310, 326, 326, 326, 326, 351, 351, 351, 351, 391, 391, 391, 391, 425, 425, 425, 425, 468, 468, 468, 468, 542, 542, 542, 542, 565, 565, 565, 565, 731, 731, 731, 731], "q = (1/2, 1/2, 0)": [113, 113, 113, 113, 145, 145, 145, 145, 165, 165, 165, 165, 219, 219, 219, 219, 251, 251, 251, 251, 277, 277, 277, 277, 298, 298, 298, 298, 312, 312, 312, 312, 355, 355, 355, 355, 390, 390, 390, 390, 414, 414, 414, 414, 481, 481, 481, 481, 542, 542, 542, 542, 566, 566, 566, 566, 751, 751, 751, 751], "q = (0, 0, 1/2)": [115, 115, 124, 124, 133, 133, 151, 151, 167, 167, 186, 186, 203, 203, 204, 204, 235, 235, 238, 238, 256, 256, 260, 260, 274, 274, 283, 283, 320, 320, 331, 331, 350, 350, 365, 365, 388, 388, 394, 394, 416, 416, 434, 434, 503, 503, 506, 506, 512, 512, 533, 533, 557, 557, 562, 562, 730, 730, 751, 751], "q = (1/2, 0, 0)": [121, 121, 128, 128, 130, 130, 142, 142, 147, 147, 184, 184, 191, 191, 220, 220, 242, 242, 247, 247, 259, 259, 267, 267, 286, 286, 290, 290, 317, 317, 338, 338, 356, 356, 363, 363, 366, 366, 407, 407, 413, 413, 421, 421, 488, 488, 508, 508, 512, 512, 534, 534, 564, 564, 570, 570, 742, 742, 754, 754]}, "dispersion_cm-1": {"(ζ, 0, 0)": {"ζ = 0": [0, 0, 0, 139, 145, 147, 154, 157, 159, 164, 169, 181, 182, 184, 192, 208, 215, 221, 223, 225, 230, 241, 244, 254, 260, 269, 282, 305, 306, 320, 321, 331, 339, 347, 350, 351, 378, 400, 409, 414, 437, 455, 455, 465, 468, 482, 491, 492, 524, 526, 542, 545, 547, 552, 558, 567, 714, 718, 753, 775], "ζ = 1/4*": [65, 78, 111, 122, 143, 148, 149, 161, 163, 164, 167, 178, 191, 198, 202, 214, 215, 221, 235, 243, 249, 251, 254, 260, 279, 285, 287, 293, 302, 314, 330, 330, 339, 344, 348, 367, 389, 392, 395, 402, 432, 441, 446, 450, 468, 474, 497, 504, 515, 535, 536, 538, 553, 556, 563, 571, 722, 723, 753, 775], "ζ = 1/2": [121, 121, 128, 128, 130, 130, 142, 142, 147, 147, 184, 184, 191, 191, 220, 220, 242, 242, 247, 247, 259, 259, 267, 267, 286, 286, 290, 290, 317, 317, 338, 338, 356, 356, 363, 363, 366, 366, 407, 407, 413, 413, 421, 421, 488, 488, 508, 508, 512, 512, 534, 534, 564, 564, 570, 570, 742, 742, 754, 754]}, "(0, ζ, 0)": {"ζ = 0": [0, 0, 0, 139, 143, 145, 147, 154, 159, 164, 172, 181, 182, 187, 192, 206, 208, 215, 221, 223, 225, 230, 241, 244, 263, 269, 273, 305, 306, 320, 321, 331, 339, 350, 351, 366, 378, 400, 406, 409, 437, 455, 465, 467, 481, 482, 491, 492, 526, 528, 542, 542, 547, 558, 567, 572, 698, 718, 753, 775], "ζ = 1/4*": [50, 55, 87, 128, 139, 142, 143, 153, 157, 179, 180, 185, 189, 193, 202, 207, 213, 214, 215, 215, 221, 231, 241, 251, 265, 274, 275, 278, 307, 316, 329, 334, 336, 348, 348, 376, 380, 380, 402, 406, 445, 453, 464, 469, 477, 485, 492, 511, 525, 530, 536, 545, 548, 555, 563, 567, 709, 724, 756, 773], "ζ = 1/2": [95, 95, 103, 103, 137, 137, 163, 163, 164, 164, 185, 185, 190, 190, 205, 205, 205, 205, 215, 215, 234, 234, 245, 245, 270, 270, 289, 289, 316, 316, 329, 329, 337, 337, 344, 344, 389, 389, 398, 398, 456, 456, 462, 462, 477, 477, 512, 512, 532, 532, 540, 540, 554, 554, 556, 556, 725, 725, 765, 765]}, "(0, 0, ζ)": {"ζ = 0": [0, 0, 0, 139, 143, 145, 154, 159, 164, 168, 169, 181, 182, 184, 192, 206, 208, 215, 221, 225, 230, 241, 244, 254, 269, 273, 282, 304, 306, 320, 321, 330, 331, 339, 351, 366, 370, 397, 409, 414, 437, 455, 465, 467, 468, 485, 491, 492, 524, 526, 542, 542, 547, 552, 558, 572, 683, 718, 753, 775], "ζ = 1/4*": [63, 77, 117, 121, 143, 150, 153, 158, 159, 179, 182, 184, 192, 194, 197, 208, 212, 216, 220, 221, 247, 251, 256, 265, 269, 280, 290, 295, 316, 316, 325, 326, 350, 353, 356, 360, 386, 386, 388, 399, 422, 440, 446, 466, 478, 489, 499, 507, 510, 526, 535, 543, 546, 551, 566, 569, 700, 723, 749, 772], "ζ = 1/2": [115, 115, 124, 124, 133, 133, 151, 151, 167, 167, 186, 186, 203, 203, 204, 204, 235, 235, 238, 238, 256, 256, 260, 260, 274, 274, 283, 283, 320, 320, 331, 331, 350, 350, 365, 365, 388, 388, 394, 394, 416, 416, 434, 434, 503, 503, 506, 506, 512, 512, 533, 533, 557, 557, 562, 562, 730, 730, 751, 751]}}, "density_of_states": {"bin_width_cm-1": 40, "percent_of_modes": [0, 1, 4, 9, 9, 9, 9, 9, 8, 8, 5, 4, 6, 9, 4, 0, 0, 1, 5, 1]}, "mean_frequency_cm-1": 348, "mean_frequency_by_element_cm-1": {"Ca": 200, "V": 305, "O": 412}, "debye_temperature_of_the_mean_frequency_K": 669, "widest_gap_cm-1": 96, "branch_groups": [{"branches": 56, "range_cm-1": [0, 587], "kinetic_energy_percent": {"O": 58, "Ca": 21, "V": 21}}, {"branches": 4, "range_cm-1": [683, 775], "kinetic_energy_percent": {"O": 94}}], "zero_point_energy_meV_per_atom": 64.8, "vibrational_free_energy_meV_per_atom": {"50 K": 65, "100 K": 64, "200 K": 56, "298 K": 41, "600 K": -43, "1000 K": -209}, "vibrational_entropy_J_per_K_mol_atoms": {"50 K": 0.6, "100 K": 3.6, "200 K": 11.4, "298 K": 18.4, "600 K": 33.6, "1000 K": 45.8}, "isochoric_heat_capacity_J_per_K_mol_atoms": {"50 K": 1.9, "100 K": 7.3, "200 K": 15.4, "298 K": 19.4, "600 K": 23.3, "1000 K": 24.3}, "isochoric_specific_heat_at_298_K_J_per_g_K": 0.699, "mean_on_site_force_constant_N_per_m": {"Ca": 113, "V": 338, "O": 187}, "rms_displacement_along_one_axis_at_298_K_Å": {"Ca": 0.085, "V": 0.06, "O": 0.079}, "rms_displacement_along_one_axis_at_0_K_Å": {"Ca": 0.049, "V": 0.037, "O": 0.056}, "rms_displacement_by_axis_at_298_K_Å": {"Ca": {"a": 0.086, "b": 0.083, "c": 0.086}, "V": {"a": 0.058, "b": 0.061, "c": 0.061}, "O": {"a": 0.078, "b": 0.081, "c": 0.078}}}, "measured": ["Measured: Debye temperature 368 K."], "ground_state": {"method": "r²SCAN+U", "program": "dft", "energy_above_hull_meV_per_atom": 0, "magnetic_order": "antiferromagnetic"}, "notes_on_the_results": {"notes": ["The optical frequencies at Γ are without the shift of the longitudinal modes, which takes none above the highest.", "The zone's boundary is listed only where a wave doubles the cell. The softest mode there has 52% of its kinetic energy on Ca, 28% on V and 20% on O. Ca moves furthest.", "The forces are those of its calculated antiferromagnetic order at 0 K."]}, "run_times": {"this_property": ["r²SCAN+U single point, 81 runs (spin-polarised): from 30 s (20 atoms, 256 k-points) to 6.5 min (40 atoms, 128 k-points) on 16 vCPUs, summing to 3.6 h.", "PBEsol+U single point, 4 runs (20 atoms, spin-polarised): from 10 s (24 k-points, light settings) to 13 s (36 k-points) on 4 vCPUs (AMD EPYC), summing to 46 s.", "PBEsol+U single point, 2 runs (20 atoms, spin-polarised): 14 s (192 k-points) and 15 s (200 k-points) on 16 vCPUs (AMD EPYC).", "PBEsol+U search for the lowest filling of the orbitals, 2 runs (20 atoms, 18 k-points, spin-polarised, light settings): 10 to 51 s each on 4 vCPUs (AMD EPYC).", "PBEsol+U relaxation (20 atoms, 96 k-points, spin-polarised, 7 steps): 21 s on 16 vCPUs (AMD EPYC).", "PBEsol+U single point with band energies, 3 runs (20 atoms, 200 k-points, spin-polarised): from 15 s (bands at 10 k-points) to 30 s (bands at 182 k-points) on 16 vCPUs (AMD EPYC), summing to 62 s.", "PBEsol+U DFPT permittivity and Born charges with their ground state (20 atoms, 200 k-points, 800-point k-mesh for the field's response in a reduced basis, spin-polarised): 6.8 min on 32 vCPUs (AMD EPYC).", "phonopy, phonon spectrum and thermal properties from given force constants (20 atoms): 4 s on 4 vCPUs (AMD EPYC).", "phonopy, phonon density of states from given force constants (20 atoms): 3 s on 4 vCPUs (AMD EPYC).", "phonopy, phonon dispersion from given force constants (20 atoms): 3 s on 4 vCPUs (AMD EPYC).", "Together these used 62 vCPU-hours."]}}